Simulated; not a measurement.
{"formula": "Ag2VO2(AsO4)", "space_group": "P-1", "property": "elastic stiffness", "method": {"name": "r²SCAN, from the stresses under strains of about 1% with the atoms relaxed, at 0 K", "program": "dft", "known_error": "In our tests of r²SCAN on semiconductors and insulators without moments, the bulk modulus was typically 6% from the measured one (167 crystals), and the shear modulus 4%, mostly too high (57)."}, "notes": ["The constants are the independent ones, in Voigt's notation, with x along a and y in the plane of a and b.", "The first three moduli are a polycrystal's, as Hill's means of Reuss's and Voigt's bounds, and they give the sound speeds and the Debye temperature. The hydrostatic bulk modulus is a single crystal's, in the limit of zero pressure. The minimum conductivity is Cahill's estimate of what vibrations alone would carry in the same solid fully disordered, at high temperature, and isn't the crystal's.", "An elastically stable crystal can still have unstable vibrations.", "The remaining notes are on the crystal's structure and ground state.", "r²SCAN puts Cu's and Ag's filled d levels too high, so such a compound's gap is typically 0.8 to 1.5 eV too narrow, and can close."], "caution": "Some of these results are doubtful; see the notes after them.", "values": {"bulk_modulus_GPa": 63.5, "shear_modulus_GPa": 23.2, "young_modulus_GPa": 62.1, "poisson_ratio": 0.34, "elastically_stable": true, "elastic_constants_GPa": {"C11": 183, "C12": 63.3, "C13": 42.4, "C22": 108, "C23": 39.5, "C33": 77.8, "C44": 15.0, "C55": 20.1, "C66": 26.3, "C14": -7.7, "C15": 12.0, "C16": -9.1, "C24": -8.1, "C25": 8.9, "C26": -9.0, "C34": -11.3, "C35": 5.4, "C36": -12.4, "C45": -6.8, "C46": 5.9, "C56": -5.0}, "density_g_per_cm3": 5.56, "hydrostatic_bulk_modulus_GPa": 53.7, "bulk_modulus_bounds_GPa": [53.7, 73.3], "shear_modulus_bounds_GPa": [19.2, 27.2], "universal_anisotropy_index": 2.4, "bulk_over_shear_modulus": 2.73, "young_moduli_along_x_y_z_GPa": [138, 76.4, 54.6], "linear_compressibilities_along_x_y_z_per_TPa": [1.74, 5.32, 11.6], "longitudinal_sound_speed_km_per_s": 4.12, "transverse_sound_speed_km_per_s": 2.04, "mean_sound_speed_km_per_s": 2.29, "debye_temperature_K": 290, "minimum_lattice_thermal_conductivity_W_per_m_K": 0.82}, "structure": {"cell": {"a": 6.424, "b": 6.376, "c": 7.098, "alpha": 92.69, "beta": 115.85, "gamma": 89.47}, "sites": [["Ag", "2i", 0.1098, 0.3851, 0.2106], ["Ag", "2i", 0.3136, 0.5956, 0.6514], ["V", "2i", 0.1196, 0.08, 0.7296], ["As", "2i", 0.3461, 0.8504, 0.1906], ["O", "2i", 0.0022, 0.7952, 0.4999], ["O", "2i", 0.1653, 0.9966, 0.2579], ["O", "2i", 0.2103, 0.2685, 0.9083], ["O", "2i", 0.2259, 0.8114, 0.926], ["O", "2i", 0.3963, 0.6191, 0.3075], ["O", "2i", 0.4075, 0.0053, 0.7201]], "relaxed_in": "r²SCAN", "starting_structure": "a calculated one from the Materials Project"}, "ground_state": {"method": "r²SCAN", "program": "dft", "energy_above_hull_meV_per_atom": 1, "magnetic_order": "none"}, "notes_on_the_results": {"notes": ["The crystal is so anisotropic that its polycrystal's moduli are only a rough guide.", "The remaining notes are on the crystal's structure and ground state.", "The crystal's relaxation moved far from the starting structure."]}, "run_times": {"this_property": ["r²SCAN relaxation in a fixed cell for the elastic constants, 13 runs (20 atoms, 72 k-points): from 14 s (4 steps) to 39 s (8 steps) on 16 vCPUs (AMD EPYC), summing to 6.3 min."]}}